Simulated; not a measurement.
{"formula": "MgGeS3", "space_group": "C2/m", "property": "refractive index and optical absorption", "method": {"name": "r²SCAN+rVV10 by independent particles, moved to HSE06's gap, without excitons, local fields, phonons or spin–orbit coupling", "program": "dft", "known_error": "In our tests on 54 crystals with direct gaps over 1.2 eV, it missed the refractive index measured below the gap by 3% on average, while Abbe numbers were about a quarter too high, and absorption near the edge was often only half the measured."}, "notes": ["Local fields would lower the index and the absorption most for light polarised perpendicular to its layers. In our tests on four layered semiconductors, that index less the one within the layers was 0.2 to 0.6 too high, so a large birefringence may be half the real one, and a small one many times too small or of the wrong sign.", "The onsets share the error of HSE06's gap. In our tests on 150 semiconductors to which it gave 1 to 4 eV, HSE06 missed the measured gap by 0.3 eV on average, and was up to about 1 eV too narrow in ionic ones.", "Coordinates of k are in the reciprocal axes of the conventional cell.", "The remaining notes are on the crystal's structure and ground state.", "The gap in r²SCAN+rVV10 is typically 20 to 30% too narrow, by our tests."], "structure": {"cell": {"a": 12.422, "b": 3.57, "c": 9.916, "beta": 93.73}, "sites": [["Mg", "4i", 0.1449, 0, 0.3993], ["Ge", "4i", 0.421, 0, 0.213], ["S", "4i", 0.1427, 0, 0.9057], ["S", "4i", 0.3498, 0, 0.4159], ["S", "4i", 0.4029, 0, 0.767]], "relaxed_in": "r²SCAN+rVV10", "starting_structure": "a calculated one from the Alexandria database"}, "values": {"refractive_index_at_long_wavelengths": 2.29, "electronic_permittivity": 5.24, "refractive_index_at_589_nm": 2.4, "refractive_index_at_589_nm_by_polarisation": {"nearly perpendicular to the bc plane": 2.39, "along b": 2.39, "at 3° from c": 2.41}, "birefringence_at_long_wavelengths": 0.02, "birefringence_at_589_nm": 0.029, "abbe_number": 15, "onset_of_direct_absorption_at_1_per_μm_eV": 3.01, "onset_above_band_gap_eV": 0.3, "onset_of_direct_absorption_at_10_per_μm_eV": 3.91, "direct_absorption_at_589_nm_per_μm": 0, "efficiency_of_an_ideal_solar_cell_0.5_μm_thick_by_direct_absorption_percent": 4.3}, "ground_state": {"method": "r²SCAN+rVV10", "program": "dft", "energy_above_hull_meV_per_atom": 88, "magnetic_order": "none"}, "notes_on_the_results": {"notes": ["Every transition is moved up by 0.70 eV, which makes the least direct gap 2.78 eV, as in HSE06. The band gap in HSE06 is 2.72 eV, and without phonons nothing is absorbed between the two.", "The transition across r²SCAN+rVV10's least direct gap, at the zone-boundary point k = (1, 0, −0.5), is weak: its Kane energy 2|p|²/m is 0.07 eV, as a mean over polarisations. The first transition at that point whose mean Kane energy is 1 eV or more lies 2.05 eV higher.", "Some polarisation reaches 1 per μm at 2.98 eV, and at 3.25 eV all of them do, a spread of 0.27 eV. The first polarisation lies along b and the last at 31° from a, 90° apart.", "Up to 10 eV, the mean ε₂, smoothed by 0.1 eV, has a peak of 8.7 at 7.0 eV.", "Sunlight (AM1.5G) offers 3.8 mA/cm² above the band gap of 2.72 eV, of which a film 500 nm thick on a mirror, with no reflection at its front, absorbs 2.0 by direct transitions. With only the radiative loss of a perfect absorber with that gap, a film's efficiency would be 4.3%."]}, "run_times": {"this_property": ["HSE06 single point with band energies (10 atoms, 60 k-points, bands at 5 k-points): 17 s on 16 vCPUs (AMD EPYC).", "r²SCAN+rVV10 single point with independent-particle optics (10 atoms, 96 k-points, 84 bands, k·p interpolation between the k-points): 37 s on 4 vCPUs (AMD EPYC).", "r²SCAN+rVV10 single point with independent-particle optics (10 atoms, 96 k-points, 1 k-point for the optics, 18 empty bands): 23 s on 4 vCPUs (AMD EPYC).", "Together these used 8.5 vCPU-minutes."]}}